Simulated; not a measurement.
{"formula": "BiNbO4", "space_group": "Pnna", "property": "the electronic and static permittivities, Born charges and optical vibrations at Γ", "method": {"name": "the dielectric response, starting from the crystal as relaxed in RPBE", "program": "our DFT code", "run_in": "RPBE", "as_run": ["Our DFT code calculated the response to a field and the vibrations at Γ by perturbation theory in RPBE, for the relaxed crystal."], "by_quantity": ["birefringence: RPBE, of the electrons alone, at long wavelengths; in size", "refractive index: RPBE, of the electrons alone, at long wavelengths"], "in_general": "Perturbation theory gives the electronic permittivity and, except in most magnets, the Born charges. Where it can't take the ground state's functional, another stands in. Harmonic vibrations give the ions' part. Against measurements, r²SCAN's electronic permittivity was typically 5% off (HSE06's 2%), at worst 31% high or 66% low, and the top frequency 3%. Across 120 crystals, r²SCAN's static permittivity was typically 4% off below 20, and 21% above. Our DFT code gives the electrons' response and force constants. A repeat uses VASP. Our own scripts take slopes where runs give only forces or Berry phases, impose symmetry and sum rules, find the modes, and apply Gonze and Lee's formulas."}, "notes": ["Our DFT code calculated the response to a field and the vibrations at Γ by perturbation theory in RPBE, for the relaxed crystal."], "structure": {"cell": {"a": 5.912, "b": 11.936, "c": 5.159}, "sites": [["Bi", "4c", 0.25, 0, 0.2038], ["Nb", "4d", 0.6514, 0.25, 0.25], ["O", "8e", 0.0799, 0.0986, 0.9078], ["O", "8e", 0.1528, 0.6972, 0.0001]], "relaxed_in": "RPBE", "starting_structure": "a measured one from the Crystallography Open Database"}, "values": {"electronic_permittivity": 5.56, "static_permittivity": 42.3, "refractive_index": 2.358, "birefringence": 0.094, "lowest_optical_vibration_at_Γ_in_cm⁻¹": 24, "highest_vibration_at_Γ_without_the_longitudinal_shift_in_cm⁻¹": 841, "highest_vibration_at_Γ_with_the_longitudinal_shift_in_cm⁻¹": 841}, "notes_on_the_results": {"notes": ["Electronic permittivity ε∞, with the ions held: 5.35 along a, 5.80 along b and 5.53 along c, with a mean of 5.56. Well below the gap and above the vibrations, the mean gives a refractive index of 2.358, and the birefringence is 0.094.", "Born charges in e, as means over directions: Bi +4.33 (principal values +3.69, +4.32 and +5.00), Nb +6.72 (principal values +5.77, +6.90 and +7.49), O1 −2.80 (principal values −4.70, −2.81 and −0.91), O2 −2.72 (principal values −5.22, −1.85 and −1.10).", "Static permittivity, with the ions free and the cell held: 19.8 along a, 84.4 along b and 22.6 along c, with a mean of 42.3. Of the 36.7 that the ions add to the mean, 8.75 comes from the vibration at 36 cm⁻¹ (kinetic energy 78% Bi and 21% O), 7.68 from that at 94 cm⁻¹ (61% O, 28% Bi and 11% Nb) and 5.31 from that at 114 cm⁻¹ (72% O and 21% Bi). The polar vibrations' mean frequency, weighted by what each adds and taken over inverse squares, is 66 cm⁻¹.", "Optical vibrations at Γ, without the longitudinal shift, run from 24 to 841 cm⁻¹, and number 69. The lowest one's kinetic energy is 75% Bi, 13% O and 12% Nb, and the highest one's 95% O. With the field that a long polar wave brings, the polar vibrations reach 762 cm⁻¹ at most, so the highest frequency is still the 841 of one that isn't polar."]}, "run_times": {"this_calculation": ["Our DFT code, RPBE DFPT Γ-point phonons, permittivity and Born charges with their ground state (24 atoms, 24 k-points, 24-point k-mesh for the density and further k-points of its own for the field's response): 37 s on 16 vCPUs (AMD EPYC).", "Our DFT code, RPBE DFPT Γ-point phonons with their ground state (24 atoms, 108 k-points): 2.0 min on 16 vCPUs (Intel Xeon).", "Together these used 42 vCPU-minutes."]}}